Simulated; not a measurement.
{"formula": "Ca2Ag7Zn", "space_group": "P-4m2", "property": "plasma frequency and Fermi velocity", "method": {"name": "r²SCAN", "program": "The DFT code and BoltzTraP2 26.3.1", "known_error": "In our tests on 28 metals, its plasma frequencies missed the measured ones by 13% in the median and were mostly too high, most of all in the magnets Fe and FeSn, at 1.7 and 2.6 times the measured."}, "notes": ["BoltzTraP2 interpolated the bands from 612 irreducible k-points. The sums over the Fermi surface are at 300 K, without spin–orbit coupling. The plasma frequency is Drude's, unscreened. All electrons are taken to have one mean free path λ, which isn't calculated. Correlations that make electrons heavier are left out."], "values": {"plasma_frequency_eV": 5.32, "rms_fermi_velocity_1e5_m_per_s": 7.66, "resistivity_times_mean_free_path_1e-16_ohm_m2": 14.5, "lowest_plasma_frequency_eV": 4.92, "highest_plasma_frequency_eV": 6.05, "resistivity_times_mean_free_path_along_best_axis_1e-16_ohm_m2": 11.6, "resistivity_times_mean_free_path_along_worst_axis_1e-16_ohm_m2": 16.6}, "structure": {"cell": {"a": 4.061, "c": 12.898}, "sites": [["Ca", "2g", 0, 0.5, 0.2541], ["Ag", "1a", 0, 0, 0], ["Ag", "1b", 0.5, 0.5, 0], ["Ag", "1c", 0.5, 0.5, 0.5], ["Ag", "2g", 0, 0.5, 0.6417], ["Ag", "2g", 0, 0.5, 0.851], ["Zn", "1d", 0, 0, 0.5]], "relaxed_in": "r²SCAN", "starting_structure": "a calculated one from the Alexandria database"}, "ground_state": {"method": "r²SCAN", "program": "dft", "energy_above_hull_meV_per_atom": 93, "magnetic_order": "none"}, "notes_on_the_results": {"notes": ["The plasma frequency is 4.92 eV in the ab plane and 6.05 along c, with a root mean square of 5.32. On their own k-mesh, these sums have 0.39 states per eV and atom at the Fermi level.", "The resistivity times λ is 16.6 × 10⁻¹⁶ Ω m² in the ab plane and 11.6 along c, with a harmonic mean of 14.5."]}, "run_times": {"this_property": ["r²SCAN single point with band energies (10 atoms, 196 k-points, bands at 50 k-points): 35 s on 4 vCPUs (Intel Xeon).", "r²SCAN single point with band energies, 6 runs (10 atoms, 196 k-points): from 8 s (bands at 110 k-points) to 52 s (bands at 320 k-points) on 16 vCPUs, summing to 3.4 min.", "BoltzTraP2, band interpolation and Boltzmann transport, 4 runs (10 atoms): from 15 s (9 bands, 110 irreducible k-points) to 22 s (10 bands, 612 irreducible k-points) on 4 vCPUs (AMD EPYC), summing to 77 s.", "Together these used 62 vCPU-minutes."]}}